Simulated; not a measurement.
{"formula": "C7H12NO5P", "space_group": "P-1", "property": "spin–orbit splittings at the band edges", "method": {"name": "r²SCAN with spin–orbit coupling", "program": "dft", "known_error": "In our tests on 11 semiconductors with no atom heavier than tellurium, r²SCAN's split-off energies were typically 5% under the measured ones (in Carrier and Wei, arXiv:cond-mat/0403409), while its gaps are usually too narrow, and its spin splittings have had only one test against measurement (Sakano et al., arXiv:1205.3005)."}, "notes": ["The bands, and so the gap, were made self-consistent with spin–orbit coupling, with no atom moved.", "The crystal has an inversion, which with time reversal keeps every level twofold, so no band's spins are split.", "Coordinates of k are in the reciprocal axes of the conventional cell.", "The remaining notes are on the crystal's structure and ground state.", "In a crystal of molecules, the gap in r²SCAN+rVV10 was typically 35 to 45% narrower than by G₀W₀ in our tests."], "caution": "The crystal's structure or ground state is in some doubt; see the notes after the results.", "values": {"r²SCAN_gap_without_the_coupling_eV": 4.15, "r²SCAN_gap_with_the_coupling_eV": 4.15, "valence_top_at": "near k = (0.52, 0.17, −0.38)", "conduction_bottom_at": "zone-boundary point k = (0, 0.5, −0.5)", "valence_spin_splitting_meV": 0, "valence_spin_splitting_coefficient_α_eV_Å": 0, "conduction_spin_splitting_meV": 0, "conduction_spin_splitting_coefficient_α_eV_Å": 0}, "structure": {"cell": {"a": 5.094, "b": 9.493, "c": 10.241, "alpha": 111.34, "beta": 103.41, "gamma": 88.11}, "sites": [["C", "2i", 0.0269, 0.2246, 0.4387], ["C", "2i", 0.0699, 0.7057, 0.3274], ["C", "2i", 0.1206, 0.8004, 0.4722], ["C", "2i", 0.1293, 0.4119, 0.7241], ["C", "2i", 0.223, 0.3426, 0.4912], ["C", "2i", 0.2738, 0.4377, 0.6356], ["C", "2i", 0.3805, 0.8451, 0.2737], ["H", "2i", 0.0134, 0.8499, 0.6734], ["H", "2i", 0.1209, 0.9005, 0.9141], ["H", "2i", 0.0211, 0.5652, 0.9029], ["H", "2i", 0.2265, 0.4346, 0.9382], ["H", "2i", 0.2732, 0.8925, 0.5157], ["H", "2i", 0.2734, 0.9494, 0.3033], ["H", "2i", 0.337, 0.3588, 0.4204], ["H", "2i", 0.3505, 0.5794, 0.9048], ["H", "2i", 0.461, 0.8335, 0.1812], ["H", "2i", 0.4261, 0.5306, 0.6812], ["H", "2i", 0.4596, 0.9331, 0.8531], ["H", "2i", 0.5452, 0.8454, 0.3638], ["P", "2i", 0.2344, 0.1834, 0.0462], ["O", "2i", -0.0567, 0.1937, 0.0768], ["O", "2i", 0.1967, 0.7164, 0.2287], ["O", "2i", 0.2383, 0.0519, 0.9075], ["O", "2i", 0.3046, 0.3394, 0.0515], ["O", "2i", 0.4214, 0.1523, 0.178], ["N", "2i", 0.1858, 0.5041, 0.8771]], "relaxed_in": "r²SCAN+rVV10", "starting_structure": "a measured one from the Crystallography Open Database"}, "ground_state": {"method": "r²SCAN+rVV10", "program": "dft", "energy_above_hull_meV_per_atom": 138, "magnetic_order": "none"}, "notes_on_the_results": {"notes": ["Without the coupling, neither edge is a threefold level that lies clear of the other bands, so no split-off energy is given.", "The remaining notes are on the crystal's structure and ground state.", "The crystal's relaxation moved far from the starting structure.", "Its volume ends 8% smaller and its cell's a ends 10% shorter than in the measured structure from which it began. The calculation leaves out thermal and zero-point expansion."]}, "run_times": {"this_property": ["r²SCAN single point, 2 runs (52 atoms): 10 s (24 k-points) and 27 s (112 k-points) on 16 vCPUs (Intel Xeon).", "r²SCAN single point with band energies, 2 runs (52 atoms, 24 k-points): 23 s (bands at 31 k-points) and 32 s (bands at 68 k-points) on 16 vCPUs (Intel Xeon).", "r²SCAN+SOC single point with band energies (52 atoms, 24 k-points, with a search for the band edges over many further k-points): 28 s on 16 vCPUs (Intel Xeon).", "Together these used 32 vCPU-minutes."]}}